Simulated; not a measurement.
{"formula": "Ba2AgPuO6", "space_group": "I4/m", "property": "refractive index and optical absorption", "method": {"name": "r²SCAN by independent particles, moved to HSE06's gap, without excitons, local fields, phonons or spin–orbit coupling", "program": "dft", "known_error": "We have no test on magnets, and in our tests on 54 other crystals with direct gaps over 1.2 eV, it missed the refractive index measured below the gap by 3% on average."}, "notes": ["In a magnet one shift for all transitions is crude, and those within an ion's own shell, which colour many such crystals, are missing. With Pu, spin–orbit coupling could lower the edge by anything from almost nothing to about 1.2 eV, and no value from this spectrum is corrected for that. If p, d or f levels of Pu form a band edge, spin–orbit coupling mixes them, which can brighten a weak or forbidden transition, though not one that parity forbids, and can shrink the spread between polarisations. r²SCAN misplaces the f levels of Pu, so the transitions from or to them are unreliable.", "Spin–orbit coupling, which is left out, splits a partly filled f shell, and may change the gap and this spectrum markedly.", "The onsets share the error of HSE06's gap. We have no test on such magnets, and in our tests on four magnetic dioxides of actinides HSE06 missed the measured gap by 0.3 eV on average.", "The remaining notes are on the crystal's structure and ground state.", "A partly filled 5f shell has several states in r²SCAN, and a calculation can end in one that is up to 0.1 eV per atom above the lowest, with another gap and another ranking of the magnetic orders.", "r²SCAN puts the filled 5f levels of plutonium too high and the empty ones too low, so the real gap may be much wider than r²SCAN's, as it was by 1.5 to 2 eV in our tests of three dioxides.", "With spin–orbit coupling a gap in r²SCAN is usually too narrow, so it needn't be nearer the real one than the gap without.", "r²SCAN can choose the wrong magnetic order, or give one to a crystal that really has none."], "caution": "The crystal's structure or ground state is in some doubt; see the notes after the results.", "values": {"refractive_index_at_long_wavelengths": 2.44, "electronic_permittivity": 5.94, "refractive_index_at_589_nm": 2.79, "refractive_index_at_589_nm_by_polarisation": {"across c": 2.83, "along c": 2.69}, "birefringence_at_long_wavelengths": 0.006, "birefringence_at_589_nm": 0.143, "abbe_number": null, "onset_of_direct_absorption_at_1_per_μm_eV": 2.22, "onset_above_band_gap_eV": 0.01, "onset_of_direct_absorption_at_10_per_μm_eV": 2.53, "direct_absorption_at_589_nm_per_μm": 0, "efficiency_of_an_ideal_solar_cell_0.5_μm_thick_by_direct_absorption_percent": 17.9}, "structure": {"cell": {"a": 6.03, "c": 8.778}, "sites": [["Ag", "2a", 0, 0, 0], ["Ba", "4d", 0, 0.5, 0.25], ["Pu", "2b", 0, 0, 0.5], ["O", "4e", 0, 0, 0.2704], ["O", "8h", 0.2169, 0.3255, 0]], "relaxed_in": "r²SCAN", "starting_structure": "a calculated one, made by putting other elements into a structure from the Materials Project or the Crystallography Open Database and relaxing it with the learned potential PET-OMat"}, "ground_state": {"method": "r²SCAN", "program": "dft", "energy_above_hull_meV_per_atom": 0, "magnetic_order": "antiferromagnetic"}, "notes_on_the_results": {"notes": ["Every transition is moved up by 0.95 eV, which makes the least direct gap 2.21 eV, as in HSE06. That is also its band gap.", "The transition across r²SCAN's least direct gap is weak: its Kane energy 2|p|²/m is 0.31 eV, as a mean over polarisations (0.46 across c and 0.00 along c). That is summed over the 2 transitions within about 0.03 eV of the lowest. The first transition at that point whose mean Kane energy is 1 eV or more lies 0.96 eV higher.", "Some polarisation reaches 1 per μm at 2.21 eV, and at 2.45 eV all of them do, a spread of 0.24 eV. By axis, it is first reached at 2.21 eV across c and 2.45 eV along c.", "Up to 9 eV, the mean ε₂, smoothed by 0.1 eV, has 5 peaks, of which the lowest in energy and the most prominent are 2.4 at 2.6 eV, 9.7 at 3.5 eV, 7.1 at 4.4 eV and 3.5 at 6.3 eV.", "The mean index rises by 0.3877 from 656 to 486 nm, for an Abbe number of 4.6, which doesn't count, since the crystal absorbs at or near those wavelengths.", "Sunlight (AM1.5G) offers 10.5 mA/cm² above the band gap of 2.21 eV, of which a film 500 nm thick on a mirror, with no reflection at its front, absorbs 10.2. With only the radiative loss of a perfect absorber with that gap, a film's efficiency would be 17.9%.", "The remaining notes are on the crystal's structure and ground state.", "The ground state's moments on plutonium are the spins alone, without the orbital moments that spin–orbit coupling brings. The real moments on plutonium, and their order, may be quite different, or they may vanish."]}, "run_times": {"this_property": ["HSE06 single point with band energies, 2 runs (20 atoms, 32 k-points, bands at 1 k-point, spin-polarised): 2.8 to 4.2 min each on 16 vCPUs (AMD EPYC).", "PBEsol+U single point, 2 runs (20 atoms, 8 k-points, spin-polarised): 11 to 15 s each on 4 vCPUs (AMD EPYC).", "PBEsol+U search for the lowest filling of the orbitals (20 atoms, 8 k-points, spin-polarised, light settings): 79 s on 4 vCPUs (AMD EPYC).", "r²SCAN single point with independent-particle optics, 2 runs (20 atoms, 108 k-points, spin-polarised): 40 s (1 k-point for the optics, 71 empty bands) and 8.3 min (110 empty bands, k·p interpolation between the k-points) on 16 vCPUs (AMD EPYC).", "Together these used 4.4 vCPU-hours."]}}